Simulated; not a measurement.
{"formula": "Ba2Ta2O7", "space_group": "Cmcm", "property": "Seebeck coefficient against doping and temperature", "of": {"carriers": "holes"}, "method": {"name": "Boltzmann equation at a constant relaxation time, on r²SCAN's bands with spin–orbit coupling", "program": "Our DFT code and BoltzTraP2 26.3.1", "known_error": "In our only tests with gaps over 1 eV in r²SCAN, on three oxides and TiCoSb, whose gaps reach 2.2 eV, it fell short of all 14 measured coefficients, typically by a third. Our checks add no k-points between the lines that a note describes, so a value can occasionally be off by several times what they show, above all where many bands cross near an edge, as in a supercell."}, "notes": ["Each mass is that of one parabolic band with as many holes and the same conductivity or Seebeck coefficient.", "The values without an axis are for grains of all orientations side by side.", "While one sign of carrier conducts, the coefficient depends on how the relaxation time changes with energy, and not on its length. The second set of values has scattering in proportion to the density of states, which in doped crystals missed measurements by more, nearly always falling short, and sometimes had the wrong sign.", "Doping only moves the Fermi level in the static crystal's bands, which is crude at 10²¹ per cm³. Phonon drag and polarons are left out, and whether the crystal can be so doped or so heated isn't calculated.", "The remaining notes are on the crystal's structure and ground state.", "In a wide-gap oxide of Ti, V, Nb, Ta, Mo or W, the gap in r²SCAN is typically 0 to 15% below the measured edge of absorption, by our tests."], "caution": "Some of these results are doubtful; see the notes after them.", "values": {"net_doping_per_cm3": [1e+18, 1e+19, 1e+20, 1e+21], "seebeck_coefficient_microvolt_per_K": {"300 K": [658, 461, 273, 126], "600 K": [780, 582, 385, 201], "900 K": [833, 634, 436, 243]}, "seebeck_coefficient_with_scattering_by_density_of_states_microvolt_per_K": {"300 K": [561, 363, 173, 38], "600 K": [684, 486, 291, 121], "900 K": [758, 560, 363, 180]}, "seebeck_coefficient_by_axis_microvolt_per_K": {"a": {"300 K": [750, 553, 361, 177], "600 K": [844, 645, 447, 251], "900 K": [880, 682, 483, 285]}, "b": {"300 K": [640, 443, 253, 99], "600 K": [750, 551, 355, 171], "900 K": [802, 603, 406, 213]}, "c": {"300 K": [646, 448, 260, 116], "600 K": [761, 563, 367, 182], "900 K": [811, 613, 415, 222]}}, "conductivity_over_relaxation_time_1e18_per_ohm_m_s": {"300 K": [0.012, 0.12, 1.2, 9.0], "600 K": [0.0083, 0.083, 0.82, 7.3], "900 K": [0.0067, 0.067, 0.66, 6.3]}, "conductivity_over_relaxation_time_by_axis_1e18_per_ohm_m_s": {"a": {"300 K": [0.0051, 0.051, 0.54, 6.7], "600 K": [0.0066, 0.067, 0.67, 7.0], "900 K": [0.007, 0.07, 0.7, 7.1]}, "b": {"300 K": [0.014, 0.14, 1.3, 8.7], "600 K": [0.0077, 0.077, 0.75, 6.2], "900 K": [0.0054, 0.054, 0.53, 4.8]}, "c": {"300 K": [0.017, 0.17, 1.6, 12], "600 K": [0.01, 0.1, 1.0, 8.8], "900 K": [0.0077, 0.077, 0.76, 7.0]}}, "fermi_level_below_the_valence_band_top_eV": {"300 K": [-0.13, -0.07, 0.0, 0.08], "600 K": [-0.33, -0.21, -0.09, 0.04], "900 K": [-0.56, -0.39, -0.21, -0.02]}, "conductivity_mass_in_electron_masses": {"300 K": [2.3, 2.4, 2.4, 3.1], "600 K": [3.4, 3.4, 3.5, 3.8], "900 K": [4.2, 4.2, 4.3, 4.5]}, "seebeck_mass_in_electron_masses": {"300 K": [3.6, 3.6, 3.8, 4.8], "600 K": [4.6, 4.6, 4.6, 4.8], "900 K": [4.6, 4.6, 4.6, 4.6]}, "highest_power_factor_over_relaxation_time_1e10_W_per_m_K2_s": {"300 K": 14, "600 K": 30, "900 K": 37}, "doping_at_that_power_factor_per_cm3": {"300 K": 8e+20, "600 K": 1e+21, "900 K": 1e+21}, "seebeck_coefficient_at_that_power_factor_microvolt_per_K": {"300 K": 136, "600 K": 201, "900 K": 243}, "gap_of_these_bands_eV": 3.38}, "structure": {"cell": {"a": 4.042, "b": 27.365, "c": 5.882}, "sites": [["Ba", "4c", 0, 0.2962, 0.25], ["Ba", "4c", 0, 0.5528, 0.25], ["Ta", "4c", 0, 0.1614, 0.25], ["Ta", "4c", 0, 0.9436, 0.25], ["O", "4a", 0, 0, 0], ["O", "4c", 0, 0.45, 0.25], ["O", "4c", 0, 0.6518, 0.25], ["O", "8f", 0, 0.1012, 0.5022], ["O", "8f", 0, 0.2071, 0.022]], "relaxed_in": "r²SCAN", "starting_structure": "a calculated one from the Materials Project"}, "ground_state": {"method": "r²SCAN", "program": "our DFT code", "energy_above_hull_meV_per_atom": 14, "magnetic_order": "none"}, "notes_on_the_results": {"notes": ["The bands have a gap of 3.38 eV, against a gap of 3.46 eV without spin–orbit coupling.", "The sums count the calculated bands' states within 1.2 eV of the band edges, with BoltzTraP2's limit on the Fermi function's argument (fd._FD_XMAX) set to 60. For the second set, our script finds the mean squared velocity at each energy in bins of 0.005 meV, on up to eight randomly shifted k-meshes.", "BoltzTraP2 interpolated the bands from 276 k-points that symmetry leaves distinct, and misses further points near the edges by about 1 meV. The crystal's lattice planes lie up to 13.7 Å apart, so each k-point near a band edge was put on a line of 12 across the zone, at right angles to those planes. As a check, the sums were repeated with lines of half as many, and with a Fourier series that is smoother from one line to the next, each time with other random shifts. That changes the given tables of Seebeck coefficients and conductivities by 5% or less, with a coefficient's size taken as at least 86 μV/K and at most 500.", "The highest power factor is sought among the dopings of 10¹⁷ to 10²¹ per cm³ that give the coefficient the carriers' own sign, and leave the Fermi level within 0.5 eV of the gap. At 600 and 900 K it is still rising at one of those limits.", "The remaining notes are on the crystal's structure and ground state.", "Only estimates put some other structures of this formula higher, so one may still be lower. They rest partly on a stored DFT result in VASP's r²SCAN, shifted by a fit to the scale of our DFT code's r²SCAN, and partly on a structure that a learned potential relaxed, and DFT didn't."]}, "run_times": {"this_property": ["Our DFT code, r²SCAN+SOC single point with band energies, 4 runs (22 atoms, 40 k-points): from 16 s (bands at 7 k-points) to 99 s (bands at 185 k-points) on 16 vCPUs, summing to 3.3 min.", "BoltzTraP2, band interpolation and Boltzmann transport, 3 runs (22 atoms, 19 bands): from 21 s (276 irreducible k-points) to 23 s (164 irreducible k-points) on 4 vCPUs (AMD EPYC), summing to 66 s.", "Together these used 58 vCPU-minutes."]}}